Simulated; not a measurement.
{"material": "bilayer AuBr", "family": "bilayers of layered halides, oxides and other crystals", "design": {"layer": "AuBr"}, "joint": "bilayer AuBr", "method": "Two layers in vacuum, at 0 K, with their atoms and lattice relaxed in r²SCAN+rVV10 (PAW, 500 eV, and 700 eV for the lattice). They are also pressed up to 1.2 Å closer and relaxed again, and the lower minimum is kept. Stiffnesses are those between the layers' centres of mass, with each plane of atoms free to move as a whole, and that for shear is the mean of two directions. The parted layers keep the joint's lattice. Where a crystal has two unlike gaps that alternate, only one is calculated. Band gaps are found on a k-mesh, where any spin–orbit shift is r²SCAN's, and any shift to HSE06 is interpolated from a mesh that may be coarser. Energies and forces have no spin–orbit coupling or dipole correction. No other stacking, magnetic order or charge-density wave is sought.", "check_against_measurements": {"summary": "The gap was compared with those of 43 bulk crystals (Crystallography Open Database), 36 of them with halogens outermost. On the 40 that gave a value it was 0.02 Å too wide on average, and 0.11 Å off in a change between two of them, against 1.0 Å for predicting none. Only three had gaps under 2 Å, which came out about 0.16 Å too narrow, and without them the error is 0.09 Å against 0.46. All but one had at most 8 atoms in a layer's cell, as only half of the list does. The comparison leaves out hydroxides, which are unchecked, and five layers with pnictogens outermost that had been compared earlier, one of which was 1.1 Å wider than its bulk crystal. The stiffnesses were compared with 13 crystals' each, nearly all from a bulk crystal's elastic constants or vibrations, which needn't be a bilayer's. A change in the shear stiffness was off by a factor of 2.3, against 2.7 for predicting none, and one in the normal stiffness by a factor of 2.6, which is no better than predicting none. Without that same pnictogen the factors are 1.5 and 1.9. The work of separation is unchecked.", "properties": {"gap between the layers": {"bar": "met", "least_change_taken_as_resolved": "0.35 Å"}}, "failed": {"normal stiffness": "an error in a change of 0.96 in the logarithm, against a bar of 0.25 and 0.88 for predicting no change"}}, "start": "The layers began as they lie in a measured crystal, of space group 138 (the Crystallography Open Database's entry 1510610; Journal of the Less-Common Metals 57, 58, 1978). Their gap began at 2.26 Å. Once relaxed, they were pressed 1.2 Å closer and relaxed again, which led to the same energy, within 0.002 J/m².", "spins": "The calculation has no spin polarisation.", "k_mesh": [13, 13], "values": {"normal_stiffness_GPa_per_nm": 37.3, "breathing_mode_per_cm": 19.8, "breathing_mode_share_of_rigid_motion": 1.0, "shear_stiffness_GPa_per_nm": 17.7, "shear_modes_per_cm": [13.4, 13.4], "gap_between_outermost_nuclei_angstrom": 2.35, "nearest_atoms": "Br–Br", "nearest_distance_angstrom": 3.75, "work_of_separation_J_per_m2": 0.254, "rigid_pull_angstrom_and_J_per_m2": [[-0.356, 0.0328], [-0.176, 0.0071], [0.004, 0.0], [0.184, 0.0059], [0.364, 0.02], [0.544, 0.0388], [0.724, 0.0596], [0.904, 0.0806], [1.084, 0.1008]], "one_layer_as_it_lies_in_the_joint": {"method": "HSE06 plus r²SCAN's spin–orbit shift", "band_gap_eV": 2.83}, "bilayer": {"method": "HSE06 plus r²SCAN's spin–orbit shift", "band_gap_eV": 2.62}}, "structure_before_relaxing": {"lattice_angstrom": [[4.296, 0.0, 0.0], [0.0, 4.296, 0.0], [0.0, 0.0, 25.92]], "symbols": ["Au", "Br", "Au", "Br", "Au", "Br", "Au", "Br"], "positions_angstrom": [[3.222, 1.074, 9.923], [2.148, 0.0, 11.83], [1.074, 3.222, 9.923], [0.0, 2.148, 8.017], [1.074, 1.074, 15.996], [0.0, 2.148, 14.09], [3.222, 3.222, 15.996], [2.148, 0.0, 17.903]], "layer": [0, 0, 0, 0, 1, 1, 1, 1]}, "structure": {"lattice_angstrom": [[4.1379, 0.0, 0.0], [0.0, 4.1379, 0.0], [0.0, 0.0, 25.92]], "symbols": ["Au", "Br", "Au", "Br", "Au", "Br", "Au", "Br"], "positions_angstrom": [[3.107, 1.038, 9.784], [2.069, 0.0, 11.783], [1.031, 3.1, 9.784], [0.0, 2.069, 7.771], [1.038, 1.031, 16.132], [0.0, 2.069, 14.133], [3.1, 3.107, 16.132], [2.069, 0.0, 18.145]], "layer": [0, 0, 0, 0, 1, 1, 1, 1]}, "run_times": ["r²SCAN+rVV10 relaxation of the lattice in the DFT code, 2 runs (8 atoms): 56 to 84 s each on 16 vCPUs (AMD EPYC).", "r²SCAN+rVV10 relaxation (8 atoms): 11 s on 16 vCPUs (AMD EPYC).", "r²SCAN+rVV10 relaxation, 2 runs (4 atoms): 134 to 135 s each on 4 vCPUs (Intel Xeon).", "r²SCAN+rVV10 single points, 6 runs (8 atoms): 29 to 164 s each on 16 vCPUs (AMD EPYC).", "r²SCAN+rVV10 band edges, 4 runs (4 to 8 atoms): 4 to 8 s each on 16 vCPUs (AMD EPYC).", "r²SCAN spin–orbit band edges, 2 runs (4 to 8 atoms): 18 to 34 s each on 16 vCPUs (AMD EPYC).", "HSE06 band edges, 2 runs (4 to 8 atoms): 26 to 43 s each on 16 vCPUs (AMD EPYC)."]}